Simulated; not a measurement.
{"formula": "BiVO4", "space_group": "I4_1/amd", "property": "Raman spectrum", "method": {"name": "harmonic modes at Γ, from force constants, Born charges and Raman tensors by perturbation theory in r²SCAN, with Placzek's formula for a powder's areas at 532 nm and 300 K, off resonance", "program": "The DFT code, with our own scripts for the modes, their symmetries and their areas", "known_error": "In our tests on 40 insulators, half of 110 measured Raman lines were met within 1.4%, and nine in ten within 7%; the line of largest area was the one that is measured strongest in 8 of 10 crystals (whose spectra we took from memory), and no efficiency was set against a measured one."}, "notes": ["Strongest means of largest area. Widths aren't calculated, and a narrow line may stand taller.", "Only a few kinds of bond are examined in naming a mode's motion, so it may also stretch others.", "The vibrations are calculated without spin–orbit coupling, which can shift them with such heavy atoms.", "The remaining notes are on the crystal's structure and ground state.", "With spin–orbit coupling a gap in r²SCAN is usually too narrow, so it needn't be nearer the real one than the gap without."], "caution": "Some of these results are doubtful; see the notes after them.", "values": {"lines_allowed_by_symmetry": 12, "strongest_line_cm-1": 877, "strongest_line_percent_of_area": 35, "strongest_line_efficiency_1e-9_per_cm_per_sr": 1100, "total_efficiency_1e-9_per_cm_per_sr": 3200, "lines": [{"frequency_cm-1": 65, "symmetry": "B1g", "area_percent_of_strongest": 45, "kinetic_energy_and_motion": "Bi 99%"}, {"frequency_cm-1": 73, "symmetry": "Eg", "area_percent_of_strongest": "<1", "kinetic_energy_and_motion": "Bi 97%"}, {"frequency_cm-1": 125, "symmetry": "Eg", "area_percent_of_strongest": "<1", "kinetic_energy_and_motion": "O 70%, V 30%; shifts VO₄ groups"}, {"frequency_cm-1": 195, "symmetry": "B1g", "area_percent_of_strongest": "<1", "kinetic_energy_and_motion": "O 63%, V 37%; shifts VO₄ groups"}, {"frequency_cm-1": 202, "symmetry": "Eg", "area_percent_of_strongest": 15, "kinetic_energy_and_motion": "O 73%, V 25%; turns VO₄ groups"}, {"frequency_cm-1": 255, "symmetry": "B2g", "area_percent_of_strongest": 13, "kinetic_energy_and_motion": "O 100%; bends VO₄ groups"}, {"frequency_cm-1": 352, "symmetry": "Eg", "area_percent_of_strongest": "<1", "kinetic_energy_and_motion": "O 92%; bends VO₄ groups"}, {"frequency_cm-1": 362, "symmetry": "A1g", "area_percent_of_strongest": 75, "kinetic_energy_and_motion": "O 100%; bends VO₄ groups"}, {"frequency_cm-1": 434, "symmetry": "B1g", "area_percent_of_strongest": 2, "kinetic_energy_and_motion": "O 70%, V 29%; bends VO₄ groups"}, {"frequency_cm-1": 756, "symmetry": "Eg", "area_percent_of_strongest": "<1", "kinetic_energy_and_motion": "O 62%, V 37%; stretches V–O antisymmetrically"}, {"frequency_cm-1": 794, "symmetry": "B1g", "area_percent_of_strongest": 32, "kinetic_energy_and_motion": "O 66%, V 33%; stretches V–O antisymmetrically"}, {"frequency_cm-1": 877, "symmetry": "A1g", "area_percent_of_strongest": 100, "kinetic_energy_and_motion": "O 100%; stretches V–O symmetrically"}], "optical_modes_by_where_symmetry_allows_them": {"Raman": "2A1g + 4B1g + B2g + 5Eg", "infrared": "3A2u + 4Eu", "neither Raman nor infrared": "A1u + A2g + B1u + 2B2u"}, "mean_electronic_permittivity": 5.33}, "structure": {"origin_choice": 2, "cell": {"a": 7.303, "c": 6.441}, "sites": [["Bi", "4a", 0, 0.75, 0.125], ["V", "4b", 0, 0.25, 0.375], ["O", "16h", 0, 0.0689, 0.2059]], "relaxed_in": "r²SCAN", "starting_structure": "a measured one from the Crystallography Open Database"}, "measured": ["The measured highest Raman-active phonon that isn't an LO mode is 857 cm⁻¹, at room temperature, by Raman scattering, on a nanopowder (Pellicer-Porres et al., Physical Review B, 2018).", "A measured frequency includes anharmonicity, which a harmonic one leaves out, and a mode that the measurement doesn't see can lie higher."], "ground_state": {"method": "r²SCAN", "program": "dft", "energy_above_hull_meV_per_atom": 0, "magnetic_order": "none"}, "notes_on_the_results": {"notes": ["The line at 362 cm⁻¹ is 75% as strong as the strongest, so the calculation's error could make them change places.", "In the vibration at 877 cm⁻¹, with the largest move of an atom taken as 0.1 Å, the first-order changes of length include +0.10 Å for V–O (1.71 Å long) and −0.09 to −0.01 Å for Bi–O (2.39 to 2.51 Å long, and changing most at 2.39).", "With a least direct gap of only 2.87 eV in r²SCAN, the Raman strengths are rough, and in our test a gap of 1.2 eV gave ZnO the wrong strongest line. They grow fast as a gap narrows, so any error in the gap shows in them, and a laser of 2.33 eV that is near the real gap, or above it, gives other strengths, by resonance.", "A separate calculation of its harmonic spectrum, by frozen waves, found no imaginary mode at its own wavevectors.", "The remaining notes are on the crystal's structure and ground state.", "Without spin–orbit coupling, a wide gap in r²SCAN of an oxide of Bi is typically within about 10% of the measured edge of absorption."]}, "run_times": {"this_property": ["r²SCAN DFPT Γ-point phonons, permittivity and Born charges with their ground state (12 atoms, 5×5×5 k-mesh, further k-points of its own for the field's response): 34 s on 16 vCPUs (AMD EPYC).", "r²SCAN DFPT Raman tensors and χ⁽²⁾ with their ground state (12 atoms, 4×4×4 k-mesh, further k-points of its own for the field's response): 27 s on 16 vCPUs (AMD EPYC).", "Together these used 16 vCPU-minutes."]}}